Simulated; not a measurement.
{"formula": "NaFe(TeO3)2", "space_group": "Pbca", "property": "Bader charges", "method": {"name": "r²SCAN+U (U = 2.5 eV on Fe), with Bader's analysis of the density", "program": "our DFT code", "known_error": "In our tests on over 100 crystals, our DFT code's and VASP's mean charges of an element differed by 0.01 e in the median, and by about 0.3 e at most, in perchlorates, where our DFT code's match a calculation with all the electrons."}, "notes": ["Sites are numbered by element in the order of the structure's list, and are given only where an element's atoms differ by 0.05 e or more.", "A Bader charge is not an oxidation state: in a salt it's usually smaller, and in an alloy it also counts how the atoms share the space.", "Our own script averages the atoms' charges, and gives any maximum of the density on a bond between two like atoms of a non-metal or metalloid to those atoms.", "The values leave out spin–orbit coupling.", "The remaining notes are on the crystal's structure and ground state.", "In our tests on oxides, the gap in r²SCAN with a U missed measured ones by 0.5 eV on average, and was about as often too wide as too narrow.", "r²SCAN+U can choose the wrong magnetic order, or give one to a crystal that really has none."], "values": {"mean_charges_e": {"Na": 0.9, "Fe": 1.97, "Te": 2.36, "O": -1.26}, "charges_of_unlike_sites_e": {"Te1": 2.4, "Te2": 2.31}, "mean_basin_volumes_Å3": {"Na": 9.0, "Fe": 7.6, "Te": 17.3, "O": 14.6}}, "structure": {"cell": {"a": 7.862, "b": 13.472, "c": 10.488}, "sites": [["Na", "8c", 0.167, 0.1397, 0.2415], ["Fe", "8c", 0.1956, 0.0204, 0.5001], ["Te", "8c", 0.0475, 0.0763, 0.7868], ["Te", "8c", 0.0813, 0.7338, 0.9925], ["O", "8c", 0.0021, 0.5117, 0.8707], ["O", "8c", 0.0682, 0.7333, 0.8156], ["O", "8c", 0.1247, 0.1642, 0.4683], ["O", "8c", 0.1302, 0.54, 0.3701], ["O", "8c", 0.1794, 0.5512, 0.658], ["O", "8c", 0.2361, 0.6281, 0.022]], "relaxed_in": "r²SCAN+U (U = 2.5 eV on Fe)", "starting_structure": "a measured one from the Crystallography Open Database"}, "ground_state": {"method": "r²SCAN+U", "program": "our DFT code", "energy_above_hull_meV_per_atom": 0, "magnetic_order": "antiferromagnetic"}, "run_times": {"this_property": ["Our DFT code, r²SCAN+U single point with Bader charges (80 atoms, 54 k-points, spin-polarised): 7.3 min on 16 vCPUs (AMD EPYC)."]}}